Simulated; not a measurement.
{"formula": "AgZn3Ga", "space_group": "Cmcm", "property": "Bader charges", "method": {"name": "r²SCAN, with Bader's analysis of the density", "program": "our DFT code", "known_error": "In our tests on over 100 crystals, our DFT code's and VASP's mean charges of an element differed by 0.01 e in the median, and by about 0.3 e at most, in perchlorates, where our DFT code's match a calculation with all the electrons."}, "notes": ["A Bader charge is not an oxidation state: in a salt it's usually smaller, and in an alloy it also counts how the atoms share the space.", "Our own script averages the atoms' charges, and gives any maximum of the density on a bond between two like atoms of a non-metal or metalloid to those atoms.", "Electrons between the atoms, as in an electride, count as an atom's unless the density has a maximum there."], "structure": {"cell": {"a": 4.363, "b": 12.018, "c": 5.974}, "sites": [["Ag", "4c", 0, 0.1218, 0.25], ["Zn", "4c", 0, 0.8792, 0.25], ["Zn", "8f", 0, 0.3125, 0.5011], ["Ga", "4c", 0, 0.4965, 0.25]], "relaxed_in": "r²SCAN", "starting_structure": "a calculated one from the Alexandria database"}, "values": {"mean_charges_e": {"Ag": -0.29, "Zn": 0.11, "Ga": -0.05}, "mean_basin_volumes_Å3": {"Ag": 18.7, "Zn": 14.3, "Ga": 16.7}}, "ground_state": {"method": "r²SCAN", "program": "our DFT code", "energy_above_hull_meV_per_atom": 54, "magnetic_order": "none"}, "notes_on_the_results": {"notes": ["The remaining notes are on the crystal's structure and ground state.", "The crystal's relaxation began in space group P2_1/m with 10 atoms in the primitive cell, and ended within 0.03 Å of the higher symmetry of space group Cmcm."]}, "run_times": {"this_property": ["Our DFT code, r²SCAN single point with Bader charges (10 atoms, 560 k-points): 21 s on 16 vCPUs (AMD EPYC)."]}}